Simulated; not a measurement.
{"formula": "Ti2CuGa", "space_group": "P4/mmm", "property": "plasma frequency and Fermi velocity", "method": {"name": "r²SCAN", "program": "The DFT code and BoltzTraP2 26.3.1", "known_error": "In our tests on 28 metals, its plasma frequencies missed the measured ones by 13% in the median and were mostly too high, most of all in the magnets Fe and FeSn, at 1.7 and 2.6 times the measured."}, "notes": ["BoltzTraP2 interpolated the bands from 429 irreducible k-points. The sums over the Fermi surface are at 300 K, without spin–orbit coupling. The plasma frequency is Drude's, unscreened. All electrons are taken to have one mean free path λ, which isn't calculated. Correlations that make electrons heavier are left out.", "These are the figures of the magnetic order that is given, and can change much with that order.", "The remaining notes are on the crystal's structure and ground state.", "r²SCAN can give a metal moments that are too large, or that the real one lacks, and can choose the wrong order."], "caution": "The crystal's structure or ground state is in some doubt; see the notes after the results.", "structure": {"cell": {"a": 2.792, "c": 7.65}, "sites": [["Ti", "2g", 0, 0, 0.239], ["Cu", "1c", 0.5, 0.5, 0], ["Ga", "1d", 0.5, 0.5, 0.5]], "relaxed_in": "r²SCAN", "starting_structure": "a calculated one from the Alexandria database"}, "values": {"plasma_frequency_eV": 4.34, "rms_fermi_velocity_1e5_m_per_s": 4.15, "resistivity_times_mean_free_path_1e-16_ohm_m2": 11.9, "lowest_plasma_frequency_eV": 3.12, "highest_plasma_frequency_eV": 4.84, "resistivity_times_mean_free_path_along_best_axis_1e-16_ohm_m2": 9.64, "resistivity_times_mean_free_path_along_worst_axis_1e-16_ohm_m2": 22.4}, "ground_state": {"method": "r²SCAN", "program": "dft", "energy_above_hull_meV_per_atom": 62, "magnetic_order": "antiferromagnetic"}, "notes_on_the_results": {"notes": ["The plasma frequency is 4.84 eV in the ab plane and 3.12 along c, with a root mean square of 4.34. On their own k-mesh, these sums have 0.62 states per eV and atom at the Fermi level.", "The resistivity times λ is 9.64 × 10⁻¹⁶ Ω m² in the ab plane and 22.4 along c, with a harmonic mean of 11.9.", "The remaining notes are on the crystal's structure and ground state.", "Another structure of this formula, one from Alexandria in space group P4/mmm too but with its atoms arranged differently, lies 33 meV per atom below the crystal."]}, "run_times": {"this_property": ["r²SCAN single point with band energies, 5 runs (8 atoms, 1,734 k-points, spin-polarised): from 20 s (bands at 320 k-points) to 50 s (bands at 429 k-points) on 16 vCPUs, summing to 2.8 min.", "BoltzTraP2, band interpolation and Boltzmann transport, 3 runs (8 atoms): from 10 s (12 bands, 429 irreducible k-points) to 14 s (12 bands, 77 irreducible k-points) on 4 vCPUs (Intel Xeon), summing to 36 s.", "Together these used 48 vCPU-minutes."]}}